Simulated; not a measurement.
{"formula": "Ca2Rh5SiB2", "space_group": "P4/mbm", "property": "optical response and colour of a metal", "method": {"name": "r²SCAN", "program": "dft", "known_error": "In our tests on 21 metals, its reflectance near 633 nm missed the measured one by 4 percentage points in the median, but by 19 to 28 in copper, TiN and AuAl₂, and in an earlier test by 38 in VN."}, "notes": ["The spectrum is that of independent particles, without local fields or spin–orbit coupling. The free electrons' damping isn't calculated, but taken as 0.1 eV. The transitions between bands are smeared by 0.1 eV, and their lifetimes, which would smooth peaks and dips, are left out.", "A reflectance is a flat surface's at normal incidence, and the colour is that of its mirror reflection in daylight. They and ε are means over polarisations. The film is free-standing and has that mean ε, and the sunlight is AM1.5G. The sphere is far smaller than the wavelength, and a value for a range is a mean over photon energy.", "The lowest plasmon is taken as the first energy at which ε₁ rises through zero with an ε₂ under 2, or under 5 if that zero is sharp. The strongest peak of energy loss can lie far higher. Over 8 eV ε₁ often grazes zero, so the plasmon can be many eV wide, and another zero could have counted. Its energy hasn't been tested against measurement."], "values": {"unscreened_plasma_energy_of_free_electrons_eV": 3.22, "least_unscreened_plasma_energy_over_polarisations_eV": 2.82, "polarisation_of_plasmon_and_onset": "across c", "lowest_plasmon_eV": 14.14, "interband_onset_eV": null, "reflectance_percent": {"450 nm": 40, "550 nm": 46, "633 nm": 45, "650 nm": 45}, "permittivity_at_633_nm": {"ε1": 4.0, "ε2": 16}, "interband_ε2": {"0.5 eV": 59, "0.75 eV": 31, "1 eV": 20, "1.25 eV": 17, "1.5 eV": 16, "2 eV": 16, "3 eV": 11, "5 eV": 7.8}, "colour_CIELAB": {"L*": 73, "a*": -2, "b*": 6, "C*": 6}, "sunlight_absorbed_by_an_opaque_piece_percent": 50, "daylight_through_a_10_nm_film_percent": 31, "width_of_hyperbolic_range_eV": 0.0, "absorption_of_a_small_sphere_in_water_um2_per_um3": {"400 to 700 nm": 15, "700 to 1350 nm": 7.5}, "mean_interband_ε2_from_800_to_2500_nm": 26}, "structure": {"cell": {"a": 9.541, "c": 2.951}, "sites": [["Ca", "4g", 0.1764, 0.6764, 0], ["Rh", "2c", 0, 0.5, 0.5], ["Rh", "8j", 0.0677, 0.2133, 0.5], ["Si", "2a", 0, 0, 0], ["B", "4g", 0.3766, 0.8766, 0]], "relaxed_in": "r²SCAN", "starting_structure": "a calculated one from the Alexandria database"}, "ground_state": {"method": "r²SCAN", "program": "dft", "energy_above_hull_meV_per_atom": 50, "magnetic_order": "none"}, "notes_on_the_results": {"notes": ["The free electrons' plasma energy is 3.22 eV (3.4 across c and 2.8 along c). The plasmon is given for light polarised across c, where the crystal conducts best. That polarisation's ε₁ first rises through zero at 1.08 eV, but with an ε₂ of 20 that is too damped to count as a plasmon. The lowest zero that is sharp, or has little loss, is the plasmon at 14.14 eV.", "Up to 8 eV, the mean ε₂ of the transitions between bands has a local peak of 10 at 6.0 eV. For light polarised across c, the ε₂ of the transitions between bands is already over 1 at 0.3 eV, the lowest energy that is looked at, so no onset is given. A clear window, in which it stays under 1 just above the plasmon, is looked for only where the plasmon lies under 5 eV.", "At 633 nm, by axis, ε is 2.8 + 20i across c and 6.6 + 7.9i along c. Depending on the polarisation, it reflects 51% across c and 32% along c, a contrast of 19 points.", "The absorption of a small sphere of it in water has no strong, clear peak between 0.5 and 5 eV, but rises to 43 μm² per μm³ by 5 eV. The sphere's plasmon needs ε₁ near −3.5 and a small ε₂.", "From 4.07 eV to 4.61 eV, ε₁ is negative for one polarisation and positive for another, and that is the widest of several such stretches. But to count as hyperbolic it has to be larger in size than ε₂ in both, and no such range is 0.05 eV wide. Within that stretch it comes nearest at 4.32 eV, where ε is 3.0 + 8.2i across c and −1.5 + 11i along c."]}, "run_times": {"this_property": ["r²SCAN single point with independent-particle optics (20 atoms, 256 k-points, 271 bands, k·p interpolation between the k-points): 6.6 min on 4 vCPUs (Intel Xeon)."]}}